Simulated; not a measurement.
{"formula": "Ba5CaAu3", "space_group": "P2/m", "property": "relaxed structure and formation energy", "method": {"name": "r²SCAN", "program": "dft", "known_error": "On alloys and other crystals with few anions or none in our tests, it missed measured formation enthalpies by 0.05 eV per atom and volumes by 1.5% on average. Its competing phases and elements may have used any of our builds. Put on one zero, their energies agreed within 0.13 meV per atom in nine of ten, but about one magnetic run in fifty ended in another state."}, "notes": ["The values with spin–orbit coupling rest on a further run, with no atom moved. All the others leave it out.", "The hull is built from a list of measured and predicted phases of these elements, in the same method. Most of those were relaxed by a learned potential and then loosely by DFT, which in a few left the potential's cell as it was.", "In our tests the cohesive energies of 22 transition metals missed by 0.4 eV per atom on average, and a compound carries its elements' errors in proportion.", "The states at the Fermi level are averaged over about 0.1 eV.", "A label such as Ba1 counts that element's sites, in the structure's order.", "The formation energy is relative to bcc Ba, fcc Ca and fcc Au.", "Our list of phases has no other structure of this formula, so none was compared."], "values": {"formation_energy_eV_per_atom": -0.565, "energy_above_hull_meV_per_atom": 14, "cohesive_energy_eV_per_atom": 3.07, "band_gap_eV": 0.0, "states_at_fermi_level_per_eV_per_atom": 0.75, "unenhanced_sommerfeld_coefficient_mJ_per_K2_per_mol_of_atoms": 1.77, "density_g_per_cm3": 5.22, "volume_Å3_per_atom": 46.54, "magnetic_order": "none", "formation_energy_with_spin_orbit_eV_per_atom": -0.563, "band_gap_with_spin_orbit_eV": 0.0, "states_at_fermi_level_with_spin_orbit_per_eV_per_atom": 0.79, "dimensions_of_bonding": 3, "is_polar": false, "nearest_neighbours_Å": {"Ca–Au": 3.0, "Ba–Au": 3.25}, "neighbours": {"Ba1, Ba2, Ba3 and Ba5": "3 Au at 3.25 to 3.35 Å", "Ba4": "3 Au (1 at 3.28 and 2 at 3.32 Å)", "Ca": "3 Au at 3.00 Å [trigonal plane]", "Au1 and Au2": "6 Ba at 3.27 to 3.35 Å [octahedron, angles 86 to 94°]", "Au3": "2 Ca at 3.00 Å and 4 Ba (1 at 3.25, 1 at 3.28 and 2 at 3.32 Å)", "Au4": "1 Ca at 3.00 Å and 5 Ba (2 at 3.26, 2 at 3.29 and 1 at 3.33 Å)"}, "lowest_mixture_of_other_formulas": [{"formula": "Ba3Au", "space_group": "P6_322", "share_of_atoms": 0.444, "formation_energy_eV_per_atom": -0.436, "structure_is_from": "our own calculations"}, {"formula": "Ba2Ca3Au4", "space_group": "P2_1/c", "share_of_atoms": 0.333, "formation_energy_eV_per_atom": -0.783, "structure_is_from": "Alexandria"}, {"formula": "Ba2Au", "space_group": "Fd-3m", "share_of_atoms": 0.222, "formation_energy_eV_per_atom": -0.562, "structure_is_from": "Alexandria"}], "energy_above_that_mixture_meV_per_atom": 14}, "structure": {"cell": {"a": 7.64, "b": 4.759, "c": 23.055, "beta": 92.14}, "sites": [["Ba", "2m", 0.2565, 0, 0.8852], ["Ba", "2m", 0.2996, 0, 0.2375], ["Ba", "2m", 0.3157, 0, 0.5741], ["Ba", "2n", 0.175, 0.5, 0.4027], ["Ba", "2n", 0.236, 0.5, 0.0604], ["Ca", "2n", 0.2071, 0.5, 0.7295], ["Au", "1a", 0, 0, 0], ["Au", "1h", 0.5, 0.5, 0.5], ["Au", "2m", 0.0288, 0, 0.6746], ["Au", "2n", 0.481, 0.5, 0.8262]], "relaxed_in": "r²SCAN", "before_relaxation": {"source": "a calculated one from the Alexandria database", "space_group": "P2/m", "cell": {"a": 7.691, "b": 4.797, "c": 23.055, "beta": 92.31}, "sites": [["Ba", "2m", 0.2488, 0, 0.8845], ["Ba", "2m", 0.3042, 0, 0.2389], ["Ba", "2m", 0.3272, 0, 0.5773], ["Ba", "2n", 0.1659, 0.5, 0.4061], ["Ba", "2n", 0.2422, 0.5, 0.0598], ["Ca", "2n", 0.2026, 0.5, 0.7299], ["Au", "1a", 0, 0, 0], ["Au", "1h", 0.5, 0.5, 0.5], ["Au", "2m", 0.0284, 0, 0.6746], ["Au", "2n", 0.4774, 0.5, 0.8258]]}}, "notes_on_the_results": {"notes": ["DFT reaches this structure both by itself and after a learned potential has taken the relaxation's first steps. No distortion of lower symmetry was looked for, except any that an order of spins or orbitals brings, so the crystal may be unstable against one.", "No lower state came from starting with parallel or opposed spins."]}, "run_times": {"relaxation_and_ground_state": ["The learned potential PET-MAD, first guess at the structure, which DFT may not use (18 atoms): 20 s on 4 vCPUs (AMD EPYC).", "r²SCAN single point, 2 runs (18 atoms, 15 k-points, spin-polarised): 2.8 to 3.1 min each on 4 vCPUs (Intel Xeon).", "r²SCAN single point, 13 runs (18 atoms, 48 k-points, light settings): from 13 s to 90 s (spin-polarised) on 16 vCPUs, summing to 11 min.", "r²SCAN relaxation, 3 runs (18 atoms): from 23 s (18 k-points, 4 steps) to 50 s (48 k-points, 6 steps) on 16 vCPUs (Intel Xeon), summing to 1.8 min.", "r²SCAN single point with band energies (18 atoms, 70 k-points, bands at 111 k-points): 1.7 min on 16 vCPUs (Intel Xeon).", "r²SCAN single point with density of states (18 atoms, 24 k-points, 192-point k-mesh for the density of states): 42 s on 16 vCPUs (Intel Xeon).", "r²SCAN+SOC single point with density of states (18 atoms, 24 k-points, 192-point k-mesh for the density of states): 2.1 min on 16 vCPUs (Intel Xeon).", "Together these used 5.1 vCPU-hours."]}}